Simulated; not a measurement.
{"material": "amorphous SiO₂/largely crystalline HfO₂ with an oxide layer of 50% Tb and 50% Zr", "family": "dipole layers between amorphous silica and largely crystalline hafnia", "design": {"dopant": "Zr", "codopant": "Tb", "share": 50}, "added_cations_1e14_per_cm2": {"Tb": 3.63, "Zr": 3.63}, "method": "Learned potentials made this structure. NEP89 quenched the two films, and PET-MAD relaxed them, and then, with every mass set to 25 u, melted the middle of the stack at 5000 K, held it at 3200 K for 4.5 ps, cooled it to 1400 K in 9 ps and then to 100 K, and relaxed it. r²SCAN in our DFT code at 500 eV (PAW, Γ point, dipole correction) then relaxed it for up to 12 steps, towards 0.12 eV/Å. Atoms tagged 0 stayed where the potentials put them, and those tagged 2 moved as one body. The undoped stacks' and crystalline oxides' values were calculated beforehand in our DFT code, with the same PAW files. A threshold shift is the vacuum step of a blank, which is the same stack with a layer of HfO₂, less this stack's. The learned potential is poor for open 4f shells, so it melted Y in place of Tb, and only the DFT relaxation tells the two apart. There Tb is trivalent, with its 4f electrons held in the core, so their levels are left out of the gap.", "check_against_measurements": "This method missed its check: for six elements, differences between mean shifts were 0.32 V off, where 0.25 was allowed and predicting no change gives 0.44. That supports a large change's direction, and not its size. The other quantities are unchecked. No measured shift was compared for Tb. No measured shift was compared for Zr.", "limits": "There is no silicon channel, gate metal or fixed charge, and the layer was put at the interface by hand. The potentials have no explicit long-range electrostatics. PET-MAD's energies favour large dipoles more than r²SCAN's do, so it probably exaggerates differences between layers. The slab's free faces can set its gap. The melt's height is fixed by an assumed volume for each oxide, which the added thickness mostly repeats.", "note": "This is one small glass. Its step scatters from glass to glass by 0.6 to 1.2 V, depending on the layer, so only the mean of many is a prediction. A state's shares are as our DFT code divides it among the atoms, and another division would give other shares.", "caution": "Some of these results are doubtful; see the notes after them.", "zero_of_the_shifts": "The blank only adds HfO₂ to HfO₂, which should shift nothing, yet its vacuum step lies 0.26 ± 0.05 V from that of the stack with no layer, for an unknown cause. So the zero of these shifts is unsure by about that much, and those from the blank were mostly more negative than the measured ones.", "threshold_shift_of_all_cells_V": {"mean": -0.348, "standard_error": 0.06, "cells": 125, "mean_from_the_stack_with_no_layer": -0.085}, "r2SCAN": {"vacuum_step_hafnia_less_silica_eV": -0.367, "slab_gap_eV": 4.051, "highest_filled_state_shares": {"Si": 0.0, "O": 0.96, "Hf": 0.04, "Tb": 0.0, "Zr": 0.0}, "lowest_empty_state_shares": {"Si": 0.15, "O": 0.6, "Hf": 0.01, "Tb": 0.22, "Zr": 0.03}, "threshold_shift_V": -1.417, "largest_force_left_eV_per_angstrom": 0.049, "dopants": {"Tb": {"effective_coordination_number": 5.64, "oxygen_bond_angstrom": 2.326, "share_of_its_oxygens_on_Si": 0.46, "share_of_its_oxygens_on_Hf": 0.58}, "Zr": {"effective_coordination_number": 5.02, "oxygen_bond_angstrom": 2.074, "share_of_its_oxygens_on_Si": 0.38, "share_of_its_oxygens_on_Hf": 0.67}}, "Si_O_Si_bridges": 41, "oxygens_on_one_Si": 14, "O_O_bonds": 0}, "structure_from_the_learned_potentials": {"cell_angstrom": [10.5, 10.5, 29.0], "elements": "Si Si Si O O Si O Si O O O O O Si O Si O Si O O O Si O O Si O O O O O Si Si Si O Si Si O Si O O O O Si O Si O O O O O Si Si O O O Si Si O O O Si O O Si O O O O O O O O O O Hf O Hf Hf Hf O O Hf O O O O O O Hf Hf O Hf Hf O O Hf Hf O O Hf Hf Hf O O O Hf O Hf O Hf Hf O O O O O Hf O O Hf O O O O O O O O O O Hf O O O O O Hf O O Hf O O O Hf Tb Tb O O Zr Zr O O O O Tb Tb Zr O O O O O O O O Zr", "tags": "0111111110000101010111011111001000110011111001111100000000010000100101112111222211211221122121221212212121112212111211221111212112112221212222211111111111111111111111", "positions_angstrom": [[6.223, 4.49, 6.417], [7.351, 4.159, 9.272], [1.264, 2.589, 12.948], [5.31, 2.324, 12.466], [8.942, 8.171, 15.39], [2.201, 4.082, 10.602], [1.179, 4.506, 9.383], [10.011, 8.151, 12.458], [2.501, 5.495, 11.289], [4.187, 0.811, 5.766], [7.568, 8.087, 5.868], [6.368, 3.982, 7.945], [7.666, 4.291, 5.669], [3.555, 6.678, 10.919], [9.73, 7.758, 7.349], [2.356, 0.319, 16.509], [4.166, 2.169, 7.96], [9.4, 3.208, 14.646], [9.373, 4.705, 7.603], [1.331, 2.929, 11.353], [3.688, 1.065, 15.816], [1.958, 9.992, 12.894], [4.89, 8.663, 6.221], [6.177, 2.203, 15.867], [7.046, 9.145, 11.853], [7.32, 5.73, 9.617], [6.72, 7.884, 10.914], [8.284, 4.22, 14.114], [3.679, 10.112, 8.06], [10.27, 10.38, 7.077], [7.504, 0.173, 9.183], [9.988, 9.17, 8.09], [6.169, 7.696, 6.677], [6.127, 0.39, 8.242], [6.286, 6.973, 9.663], [4.955, 2.601, 10.943], [9.416, 6.224, 5.319], [9.2, 7.764, 5.814], [8.996, 3.794, 9.702], [3.717, 3.508, 10.424], [1.765, 1.078, 13.258], [0.151, 8.031, 10.97], [1.45, 8.717, 10.233], [8.571, 9.499, 8.767], [10.389, 3.931, 8.616], [8.584, 9.008, 12.465], [8.331, 1.496, 9.429], [2.028, 3.774, 13.674], [2.702, 7.746, 10.062], [7.079, 10.409, 10.796], [9.216, 4.729, 5.973], [3.746, 9.859, 6.44], [6.428, 7.874, 8.3], [5.076, 3.48, 5.811], [2.205, 9.547, 5.899], [0.645, 10.102, 5.743], [0.906, 2.618, 6.074], [0.977, 9.071, 8.711], [0.717, 1.18, 5.271], [6.451, 3.28, 10.407], [3.995, 2.358, 6.34], [5.842, 6.102, 6.378], [2.51, 2.918, 5.948], [4.596, 0.791, 8.723], [4.619, 1.13, 10.283], [0.59, 2.769, 7.694], [10.373, 3.712, 5.397], [1.928, 9.911, 11.243], [10.183, 8.895, 5.048], [5.964, 9.42, 13.018], [0.917, 6.569, 16.062], [4.808, 6.346, 9.921], [9.772, 4.768, 22.13], [5.566, 4.614, 17.375], [4.482, 2.756, 16.946], [3.243, 9.406, 13.642], [1.023, 0.633, 22.423], [6.272, 8.541, 23.52], [2.768, 3.294, 23.522], [6.272, 10.015, 22.13], [0.473, 8.542, 18.809], [0.111, 2.935, 17.31], [6.272, 2.042, 21.937], [8.49, 8.705, 20.068], [4.438, 0.912, 20.371], [4.52, 1.998, 23.895], [1.022, 2.003, 23.895], [4.442, 4.758, 20.399], [5.304, 2.884, 20.024], [9.772, 3.296, 23.522], [2.773, 10.018, 22.136], [9.841, 7.116, 19.801], [6.269, 3.293, 23.522], [0.079, 3.987, 15.477], [1.022, 7.251, 23.895], [9.775, 8.545, 23.524], [6.321, 8.632, 19.921], [2.772, 2.045, 21.936], [2.878, 3.983, 16.458], [4.522, 0.631, 22.421], [4.52, 5.879, 22.415], [7.381, 8.38, 16.876], [6.275, 7.291, 21.933], [0.986, 5.931, 20.283], [8.018, 1.998, 23.893], [9.65, 10.298, 19.372], [8.231, 0.869, 20.374], [2.607, 4.774, 19.467], [8.023, 7.248, 23.889], [1.021, 5.884, 22.419], [4.726, 6.399, 17.022], [1.018, 4.445, 23.948], [5.794, 1.84, 18.286], [3.622, 3.034, 18.796], [9.136, 9.814, 17.346], [4.52, 4.439, 23.943], [7.494, 5.32, 18.249], [7.148, 10.238, 15.708], [9.778, 2.047, 21.938], [2.773, 8.543, 23.522], [6.551, 6.895, 13.679], [6.251, 7.172, 18.51], [8.997, 4.171, 17.829], [8.307, 5.798, 20.186], [8.02, 4.44, 23.944], [3.177, 6.172, 18.2], [9.774, 10.018, 22.135], [6.7, 9.786, 18.304], [9.748, 6.759, 13.163], [6.271, 4.765, 22.13], [3.004, 10.155, 19.823], [1.002, 0.286, 20.246], [4.523, 7.246, 23.888], [2.771, 7.294, 21.935], [9.783, 7.297, 21.936], [0.9, 3.578, 19.001], [8.021, 5.88, 22.417], [1.404, 9.571, 15.983], [2.769, 4.767, 22.133], [8.022, 0.629, 22.422], [4.524, 9.688, 23.947], [8.02, 9.69, 23.947], [1.024, 9.693, 23.952], [0.116, 8.2, 16.806], [9.128, 3.153, 20.039], [8.125, 2.09, 11.53], [3.779, 6.324, 15.157], [8.996, 7.066, 17.917], [7.365, 1.12, 17.244], [2.026, 5.139, 15.208], [10.115, 2.539, 13.264], [2.969, 10.304, 17.921], [9.044, 1.976, 15.677], [1.289, 1.505, 16.716], [9.091, 10.403, 14.636], [5.676, 0.924, 14.167], [8.16, 6.266, 14.46], [7.263, 6.261, 16.3], [5.429, 8.148, 16.054], [4.081, 7.154, 12.329], [0.468, 9.261, 13.283], [9.325, 1.662, 18.327], [7.065, 3.68, 19.559], [7.791, 1.033, 13.326], [4.375, 8.743, 20.057], [4.768, 7.882, 14.017]]}, "structure_after_r2SCAN": {"cell_angstrom": [10.5, 10.5, 29.0], "elements": "Si Si Si O O Si O Si O O O O O Si O Si O Si O O O Si O O Si O O O O O Si Si Si O Si Si O Si O O O O Si O Si O O O O O Si Si O O O Si Si O O O Si O O Si O O O O O O O O O O Hf O Hf Hf Hf O O Hf O O O O O O Hf Hf O Hf Hf O O Hf Hf O O Hf Hf Hf O O O Hf O Hf O Hf Hf O O O O O Hf O O Hf O O O O O O O O O O Hf O O O O O Hf O O Hf O O O Hf Tb Tb O O Zr Zr O O O O Tb Tb Zr O O O O O O O O Zr", "tags": "0111111110000101010111011111001000110011111001111100000000010000100101112111222211211221122121221212212121112212111211221111212112112221212222211111111111111111111111", "positions_angstrom": [[6.223, 4.49, 6.417], [7.356, 4.176, 9.266], [1.244, 2.73, 12.857], [5.082, 2.495, 12.453], [8.883, 8.402, 15.276], [2.232, 4.138, 10.501], [1.185, 4.576, 9.309], [10.038, 8.253, 12.44], [2.546, 5.527, 11.225], [4.187, 0.811, 5.766], [7.568, 8.087, 5.868], [6.368, 3.982, 7.945], [7.666, 4.291, 5.669], [3.563, 6.74, 10.872], [9.73, 7.758, 7.349], [2.282, 0.595, 16.369], [4.166, 2.169, 7.96], [9.356, 3.445, 14.493], [9.373, 4.705, 7.603], [1.364, 2.985, 11.25], [3.618, 1.318, 15.673], [1.959, 10.123, 12.842], [4.89, 8.663, 6.221], [6.114, 2.444, 15.731], [7.09, 9.26, 11.801], [7.341, 5.747, 9.622], [6.774, 7.983, 10.87], [8.213, 4.426, 13.971], [3.679, 10.112, 8.06], [10.27, 10.38, 7.077], [7.533, 0.22, 9.118], [9.988, 9.17, 8.09], [6.169, 7.696, 6.677], [6.127, 0.39, 8.242], [6.327, 7.008, 9.679], [4.924, 2.667, 10.897], [9.416, 6.224, 5.319], [9.2, 7.764, 5.814], [9.02, 3.825, 9.708], [3.733, 3.564, 10.253], [1.665, 1.198, 13.178], [0.188, 8.071, 10.964], [1.48, 8.746, 10.218], [8.571, 9.499, 8.767], [10.389, 3.931, 8.616], [8.627, 9.132, 12.405], [8.362, 1.557, 9.248], [1.997, 3.921, 13.572], [2.715, 7.768, 9.968], [7.163, 10.524, 10.744], [9.216, 4.729, 5.973], [3.746, 9.859, 6.44], [6.428, 7.874, 8.3], [5.076, 3.48, 5.811], [2.205, 9.547, 5.899], [0.645, 10.102, 5.743], [0.906, 2.618, 6.074], [0.977, 9.071, 8.711], [0.717, 1.18, 5.271], [6.474, 3.286, 10.405], [3.995, 2.358, 6.34], [5.842, 6.102, 6.378], [2.51, 2.918, 5.948], [4.596, 0.791, 8.723], [4.633, 1.162, 10.276], [0.59, 2.769, 7.694], [10.373, 3.712, 5.397], [1.966, 9.961, 11.195], [10.183, 8.895, 5.048], [5.982, 9.574, 12.919], [0.889, 6.836, 15.947], [4.856, 6.38, 9.949], [9.693, 5.104, 21.967], [5.491, 4.876, 17.226], [4.416, 3.038, 16.791], [3.291, 9.646, 13.59], [0.944, 0.969, 22.26], [6.193, 8.878, 23.357], [2.689, 3.631, 23.36], [6.193, 10.351, 21.968], [0.411, 8.842, 18.672], [0.045, 3.233, 17.159], [6.193, 2.379, 21.775], [8.416, 9.022, 19.914], [4.334, 1.221, 20.206], [4.441, 2.334, 23.732], [0.943, 2.339, 23.733], [4.374, 5.046, 20.251], [5.226, 3.178, 19.858], [9.693, 3.633, 23.36], [2.694, 10.354, 21.974], [9.763, 7.43, 19.656], [6.19, 3.63, 23.359], [0.012, 4.272, 15.304], [0.943, 7.587, 23.733], [9.696, 8.882, 23.362], [6.246, 8.926, 19.788], [2.693, 2.382, 21.774], [2.812, 4.259, 16.271], [4.443, 0.968, 22.259], [4.441, 6.216, 22.253], [7.316, 8.665, 16.752], [6.196, 7.628, 21.77], [0.901, 6.242, 20.125], [7.939, 2.335, 23.731], [9.582, 10.612, 19.217], [8.159, 1.199, 20.2], [2.533, 5.07, 19.35], [7.944, 7.585, 23.726], [0.942, 6.221, 22.257], [4.665, 6.662, 16.898], [0.939, 4.782, 23.786], [5.704, 2.118, 18.14], [3.544, 3.345, 18.628], [9.083, 10.114, 17.179], [4.442, 4.776, 23.781], [7.418, 5.598, 18.114], [7.094, 10.491, 15.597], [9.699, 2.384, 21.776], [2.694, 8.88, 23.36], [6.545, 7.076, 13.556], [6.175, 7.456, 18.381], [8.921, 4.481, 17.637], [8.245, 6.09, 20.031], [7.941, 4.777, 23.782], [3.124, 6.444, 18.078], [9.695, 10.354, 21.973], [6.645, 10.075, 18.166], [9.777, 6.868, 13.158], [6.192, 5.101, 21.968], [2.918, 10.437, 19.677], [0.921, 0.608, 20.081], [4.444, 7.583, 23.726], [2.692, 7.631, 21.773], [9.704, 7.633, 21.774], [0.81, 3.886, 18.854], [7.942, 6.216, 22.255], [1.285, 9.887, 15.826], [2.69, 5.104, 21.971], [7.943, 0.966, 22.26], [4.445, 10.024, 23.784], [7.942, 10.026, 23.785], [0.945, 10.03, 23.79], [0.054, 8.453, 16.679], [9.085, 3.491, 19.888], [8.252, 2.144, 11.413], [3.73, 6.569, 15.04], [8.927, 7.37, 17.77], [7.293, 1.397, 17.125], [1.966, 5.402, 15.025], [10.083, 2.738, 13.13], [2.888, 10.538, 17.767], [9.013, 2.236, 15.542], [1.259, 1.813, 16.61], [9.078, 10.626, 14.575], [5.572, 1.08, 14.085], [8.119, 6.45, 14.398], [7.159, 6.527, 16.186], [5.376, 8.411, 15.916], [3.985, 7.324, 12.268], [0.509, 9.35, 13.236], [9.27, 1.97, 18.171], [6.992, 3.972, 19.394], [7.747, 1.192, 13.217], [4.313, 9.049, 19.916], [4.763, 8.067, 13.915]]}, "notes_on_the_results": {"known_limit": "Where our DFT code holds a lanthanide's 4f shell in the core, it uses pslibrary's PAW files with an added f projector. That projector was set by agreement with VASP, so a repeat in VASP isn't wholly independent. "}, "run_times": ["melt and quench of 2 cells with the learned potential PET-MAD, 64 runs (166 atoms): 2,493 to 5,575 s each on 4 vCPUs (AMD EPYC, Intel Xeon).", "r²SCAN relaxation in our DFT code, 127 runs (166 atoms): 112 to 939 s each on 16 vCPUs (AMD EPYC, Intel Xeon).", "HSE06 single point in our DFT code, 4 runs (166 atoms): 434 to 899 s each on 16 vCPUs (AMD EPYC, Intel Xeon)."]}